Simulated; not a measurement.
{"formula": "CuNi2SeS2", "space_group": "Cmc2_1", "property": "electric field gradients and quadrupole couplings", "method": {"name": "r²SCAN", "program": "our DFT code", "known_error": "In our tests on 74 crystals, none a known magnet or with a U, 83 quadrupole couplings lay typically 10% from the measured ones, but small ones can be far off, and in four salts with nearly degenerate d orbitals Fe's Mössbauer splittings were mostly 1.6 to 3 times too large."}, "notes": ["The gradients are for atoms at rest. Vzz is the tensor's principal value of largest size. A coupling is the size of eQVzz/h, for the isotope's tabulated quadrupole moment Q (Stone, IAEA, INDC(NDS)-0833, 2021).", "The gradient at Ni is less sure than the known error says. In our repeats of gradients over 0.3 × 10²¹ V/m² that passed our other checks, our DFT code's and VASP's sizes differed by over a quarter at 17 of 48 sites of Ni and 12 of 44 of Ir, against 4% of all others.", "The gradients are those of the magnetic state, whose order, uneven filling of the orbitals or slight distortion can give a site a gradient or an asymmetry that the structure's symmetry forbids. Where it makes a site's atoms differ, the largest is given. An NQR line leaves out the hyperfine field of that order, which would split it.", "The remaining notes are on the crystal's structure and ground state.", "Without a U, r²SCAN can turn an insulating sulfide or selenide with moments into a metal, as r²SCAN did GaV₄S₈ in our tests, though most such metals had no gap in HSE06 either.", "r²SCAN can give a metal moments that are too large, or that the real one lacks, and can choose the wrong order."], "caution": "Some of these results are doubtful; see the notes after them.", "structure": {"cell": {"a": 10.837, "b": 6.172, "c": 6.313}, "sites": [["Cu", "4a", 0, 0.1812, 0], ["Ni", "8b", 0.1744, 0.3594, 0.4898], ["Se", "4a", 0, 0.1872, 0.6239], ["S", "8b", 0.1739, 0.3206, 0.1388]], "relaxed_in": "r²SCAN", "starting_structure": "a calculated one from the Alexandria database"}, "values": {"sites": {"Cu": {"Vzz_1e21_V_per_m2": 2.67, "asymmetry": 0.17, "Vzz_axis": "towards a neighbouring Se", "isotope": "63Cu", "quadrupole_coupling_size_MHz": 14.2, "highest_NQR_line_MHz": 7.12}, "Ni": {"Vzz_1e21_V_per_m2": -4.04, "asymmetry": 0.89, "isotope": "61Ni", "quadrupole_coupling_size_MHz": 15.8, "highest_NQR_line_MHz": 8.91}, "Se": {"Vzz_1e21_V_per_m2": -8.1, "asymmetry": 0.6}, "S": {"Vzz_1e21_V_per_m2": 2.55, "asymmetry": 0.37, "isotope": "33S", "quadrupole_coupling_size_MHz": 4.27, "highest_NQR_line_MHz": 2.18}}}, "ground_state": {"method": "r²SCAN", "program": "our DFT code", "energy_above_hull_meV_per_atom": 80, "magnetic_order": "antiferromagnetic"}, "notes_on_the_results": {"notes": ["By Löwdin's projections, Cu's d orbitals hold 9.66 electrons, and dxy + dx²−y² − (dxz + dyz)/2 − dz² is +0.01, with z along the axis of Vzz. These counts move charge from anions to cations, so they compare only between sites with like neighbours, and to about 0.03 electron. A positive imbalance makes Vzz more positive, but uneven p orbitals, which aren't counted, often outweigh it.", "At Ni, Se and S, a coarser mesh of k-points may change the gradient by up to a quarter, or by 0.04 × 10²¹ V/m² where it is small.", "Where the asymmetry is near 1, Vzz's sign and axis say little."]}, "run_times": {"this_property": ["Our DFT code, r²SCAN single point with electric field gradients, 2 runs (12 atoms, spin-polarised): 80 s (448 k-points) and 2.4 min (972 k-points) on 16 vCPUs (AMD EPYC).", "Our DFT code, r²SCAN single point (12 atoms, 432 k-points, spin-polarised): 5.5 min on 16 vCPUs (Intel Xeon).", "Together these used 2.5 vCPU-hours."]}}